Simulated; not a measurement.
{"series": "GaN with 3n Zn on cation sites and n anion vacancies, in a cell of 48 formula units, stress-free", "what_changes": "the number n", "about": "These values are gathered from the members' own records, and the series may have further members that aren't given here. A pair of members is compared in the methods that have both. The methods disagree on it if two put it in opposite orders, each by more than any stated margin, and it's otherwise too close to tell if one is within that margin. Signs are counted likewise. A percentage is null where the mean size is within the margin. Agreement between methods doesn't show that they're right.", "quantities": [{"quantity": "the rock salt phase's energy over the wurtzite phase's, in meV per formula unit", "methods_and_checks": ["DFT, from structures that the learned potential PET-MAD proposed. Each semilocal functional has its own relaxations, and any other method is a single point on those of r²SCAN+rVV10. Rock salt's cations are always quasi-random. The nearest checks against measurements follow, for r²SCAN+rVV10. The dopant's share past which rock salt is lower than wurtzite, against where it first appears in films: 33% off on 4 values (mark 25%). This missed our marks. It's 49% against 35 to 40% in AlScN, 37% against 58% in ZnMgO, and 19% against 30% in AlCrN."], "members": [{"member": "n = 0 (Ga48N48)", "r²SCAN+rVV10": 891.3, "r²SCAN": 947.1, "PBEsol": 860.5, "LDA": 880.6, "HSE06": 955.1, "RPA@r²SCAN": 882.7}, {"member": "n = 1 (Ga45Zn3N47)", "r²SCAN+rVV10": 800.0, "r²SCAN": 854.8, "PBEsol": 773.7, "LDA": 791.4, "HSE06": 864.0}, {"member": "n = 2 (Ga42Zn6N46)", "r²SCAN+rVV10": 749.1, "r²SCAN": 801.2, "PBEsol": 726.1, "LDA": 742.2, "HSE06": 812.5}, {"member": "n = 3 (Ga39Zn9N45)", "note": "Its own record lists a doubt. In r²SCAN, the rock salt phase distorted past our own limit of 0.40 Å rms. In PBEsol, the rock salt phase distorted past our own limit of 0.40 Å rms.", "r²SCAN+rVV10": 638.3, "LDA": 635.4, "HSE06": 702.3}], "agreement": {"margin": 2.0, "all methods": {"on_each_member's_sign": {"agree": 4, "disagree": 0}, "on_each_pair's_order": {"agree": 6, "disagree": 0}}, "LDA against r²SCAN+rVV10": {"on_each_member's_sign": {"agree": 4, "disagree": 0}, "on_each_pair's_order": {"agree": 6, "disagree": 0}, "mean_difference": -7.27, "mean_absolute_difference_as_percent_of_the_mean_size": 0.9, "mean_absolute_difference_in_changes_between_members_as_percent_of_their_mean_size": 3.1}, "HSE06 against r²SCAN+rVV10": {"on_each_member's_sign": {"agree": 4, "disagree": 0}, "on_each_pair's_order": {"agree": 6, "disagree": 0}, "mean_difference": 63.8, "mean_absolute_difference_as_percent_of_the_mean_size": 8.3, "mean_absolute_difference_in_changes_between_members_as_percent_of_their_mean_size": 0.2}, "r²SCAN against r²SCAN+rVV10": {"on_each_member's_sign": {"agree": 3, "disagree": 0}, "on_each_pair's_order": {"agree": 3, "disagree": 0}, "mean_difference": 54.2, "mean_absolute_difference_as_percent_of_the_mean_size": 6.7, "mean_absolute_difference_in_changes_between_members_as_percent_of_their_mean_size": 2.6}, "PBEsol against r²SCAN+rVV10": {"on_each_member's_sign": {"agree": 3, "disagree": 0}, "on_each_pair's_order": {"agree": 3, "disagree": 0}, "mean_difference": -26.7, "mean_absolute_difference_as_percent_of_the_mean_size": 3.3, "mean_absolute_difference_in_changes_between_members_as_percent_of_their_mean_size": 5.5}}}, {"quantity": "the wurtzite phase's gap, in eV", "methods_and_checks": ["DFT, from structures that the learned potential PET-MAD proposed. Each semilocal functional has its own relaxations, and any other method is a single point on those of r²SCAN+rVV10. The gap counts a defect's level. The nearest checks against measurements follow. The HSE06 gap, against AlScN, AlBN, AlYN and ZnMgO films: 12% off on 13 values (mark 10%); the changes are 39% off; 7 of 8 go the right way. This missed our marks."], "members": [{"member": "n = 0 (Ga48N48)", "r²SCAN+rVV10": 2.37, "r²SCAN": 2.36, "PBEsol": 1.89, "LDA": 2.13, "HSE06": 3.26, "G₀W₀@r²SCAN": 3.6}, {"member": "n = 1 (Ga45Zn3N47)", "r²SCAN+rVV10": 1.1, "r²SCAN": 1.19, "PBEsol": 0.87, "LDA": 0.86, "HSE06": 1.86}, {"member": "n = 2 (Ga42Zn6N46)", "r²SCAN+rVV10": 0.81, "r²SCAN": 0.9, "PBEsol": 0.62, "LDA": 0.64, "HSE06": 1.6}, {"member": "n = 3 (Ga39Zn9N45)", "r²SCAN+rVV10": 0.73, "r²SCAN": 0.82, "PBEsol": 0.54, "LDA": 0.58, "HSE06": 1.55}], "agreement": {"margin": 0.03, "all methods": {"on_each_member's_sign": {"agree": 4, "disagree": 0}, "on_each_pair's_order": {"agree": 6, "disagree": 0}}, "r²SCAN against r²SCAN+rVV10": {"on_each_member's_sign": {"agree": 4, "disagree": 0}, "on_each_pair's_order": {"agree": 6, "disagree": 0}, "mean_difference": 0.065, "mean_absolute_difference_as_percent_of_the_mean_size": 5.6, "mean_absolute_difference_in_changes_between_members_as_percent_of_their_mean_size": 5.8}, "PBEsol against r²SCAN+rVV10": {"on_each_member's_sign": {"agree": 4, "disagree": 0}, "on_each_pair's_order": {"agree": 6, "disagree": 0}, "mean_difference": -0.273, "mean_absolute_difference_as_percent_of_the_mean_size": 21.8, "mean_absolute_difference_in_changes_between_members_as_percent_of_their_mean_size": 17.5}, "LDA against r²SCAN+rVV10": {"on_each_member's_sign": {"agree": 4, "disagree": 0}, "on_each_pair's_order": {"agree": 6, "disagree": 0}, "mean_difference": -0.2, "mean_absolute_difference_as_percent_of_the_mean_size": 16.0, "mean_absolute_difference_in_changes_between_members_as_percent_of_their_mean_size": 6.5}, "HSE06 against r²SCAN+rVV10": {"on_each_member's_sign": {"agree": 4, "disagree": 0}, "on_each_pair's_order": {"agree": 6, "disagree": 0}, "mean_difference": 0.815, "mean_absolute_difference_as_percent_of_the_mean_size": 65.1, "mean_absolute_difference_in_changes_between_members_as_percent_of_their_mean_size": 8.1}}}, {"quantity": "the barrier to uniform reversal by the layered hexagonal structure, in meV per formula unit", "methods_and_checks": ["DFT, from structures that the learned potential PET-MAD proposed. Each semilocal functional has its own relaxations, and any other method is a single point on those of r²SCAN+rVV10. A barrier is its top over the starting state, so it leaves out the larger climb from any lower structure on the way. Barriers have no measured values. The nearest checks against measurements follow, for r²SCAN+rVV10. The steepest slope of a uniform reversal's energy against its polarisation, in stress-free cells, against alloy films' coercive fields: 4.0 times as large on 9 values (mark 50%). This missed our marks. In clamped AlScN it's 6 times. Films switch by nuclei and moving walls. That slope's relative changes, against those of coercive fields: the changes are 39% off; 12 of 14 go the right way. This met our marks."], "members": [{"member": "n = 0 (Ga48N48)", "r²SCAN+rVV10": 490.2, "r²SCAN": 495.4, "PBEsol": 468.1, "LDA": 487.0, "HSE06": 489.7, "RPA@r²SCAN": 488.3}, {"member": "n = 1 (Ga45Zn3N47)", "r²SCAN+rVV10": 441.5, "r²SCAN": 448.4, "PBEsol": 421.2, "LDA": 438.1, "HSE06": 444.6}, {"member": "n = 2 (Ga42Zn6N46)", "r²SCAN+rVV10": 410.1, "r²SCAN": 418.2, "PBEsol": 393.6, "LDA": 408.8, "HSE06": 416.2}, {"member": "n = 3 (Ga39Zn9N45)", "r²SCAN+rVV10": 350.5, "r²SCAN": 360.5, "PBEsol": 338.2, "LDA": 350.6, "HSE06": 359.5}], "agreement": {"margin": 2.0, "all methods": {"on_each_member's_sign": {"agree": 4, "disagree": 0}, "on_each_pair's_order": {"agree": 6, "disagree": 0}}, "r²SCAN against r²SCAN+rVV10": {"on_each_member's_sign": {"agree": 4, "disagree": 0}, "on_each_pair's_order": {"agree": 6, "disagree": 0}, "mean_difference": 7.55, "mean_absolute_difference_as_percent_of_the_mean_size": 1.8, "mean_absolute_difference_in_changes_between_members_as_percent_of_their_mean_size": 3.5}, "PBEsol against r²SCAN+rVV10": {"on_each_member's_sign": {"agree": 4, "disagree": 0}, "on_each_pair's_order": {"agree": 6, "disagree": 0}, "mean_difference": -17.8, "mean_absolute_difference_as_percent_of_the_mean_size": 4.2, "mean_absolute_difference_in_changes_between_members_as_percent_of_their_mean_size": 7.4}, "LDA against r²SCAN+rVV10": {"on_each_member's_sign": {"agree": 4, "disagree": 0}, "on_each_pair's_order": {"agree": 6, "disagree": 0}, "mean_difference": -1.95, "mean_absolute_difference_as_percent_of_the_mean_size": 0.5, "mean_absolute_difference_in_changes_between_members_as_percent_of_their_mean_size": 2.8}, "HSE06 against r²SCAN+rVV10": {"on_each_member's_sign": {"agree": 4, "disagree": 0}, "on_each_pair's_order": {"agree": 6, "disagree": 0}, "mean_difference": 4.42, "mean_absolute_difference_as_percent_of_the_mean_size": 1.1, "mean_absolute_difference_in_changes_between_members_as_percent_of_their_mean_size": 7.0}}}, {"quantity": "the barrier on the lowest free path found, in meV per formula unit", "methods_and_checks": ["DFT, from structures that the learned potential PET-MAD proposed. Each semilocal functional has its own relaxations, and any other method is a single point on those of r²SCAN+rVV10. A barrier is its top over the starting state, so it leaves out the larger climb from any lower structure on the way. On a free path the rows of atoms needn't reverse in step, so its barrier depends on the cell's size. The main method is r²SCAN+rVV10. The other methods have only the saddle that is highest in the main one. Barriers have no measured values. The nearest checks against measurements follow, for r²SCAN+rVV10. The steepest slope of a uniform reversal's energy against its polarisation, in stress-free cells, against alloy films' coercive fields: 4.0 times as large on 9 values (mark 50%). This missed our marks. In clamped AlScN it's 6 times. Films switch by nuclei and moving walls. That slope's relative changes, against those of coercive fields: the changes are 39% off; 12 of 14 go the right way. This met our marks."], "members": [{"member": "n = 0 (Ga48N48)", "r²SCAN+rVV10": 126.2, "r²SCAN": 120.0, "PBEsol": 118.5, "LDA": 126.6, "HSE06": 116.4}, {"member": "n = 1 (Ga45Zn3N47)", "r²SCAN+rVV10": 110.1, "r²SCAN": 103.9, "PBEsol": 103.0, "LDA": 110.6, "HSE06": 99.8}, {"member": "n = 2 (Ga42Zn6N46)", "r²SCAN+rVV10": 104.6, "r²SCAN": 98.7, "PBEsol": 97.9, "LDA": 105.0, "HSE06": 94.5}, {"member": "n = 3 (Ga39Zn9N45)", "r²SCAN+rVV10": 96.7, "r²SCAN": 91.0, "PBEsol": 90.5, "LDA": 97.4, "HSE06": 86.7}], "agreement": {"margin": 2.0, "all methods": {"on_each_member's_sign": {"agree": 4, "disagree": 0}, "on_each_pair's_order": {"agree": 6, "disagree": 0}}, "r²SCAN against r²SCAN+rVV10": {"on_each_member's_sign": {"agree": 4, "disagree": 0}, "on_each_pair's_order": {"agree": 6, "disagree": 0}, "mean_difference": -6.0, "mean_absolute_difference_as_percent_of_the_mean_size": 5.5, "mean_absolute_difference_in_changes_between_members_as_percent_of_their_mean_size": 1.9}, "PBEsol against r²SCAN+rVV10": {"on_each_member's_sign": {"agree": 4, "disagree": 0}, "on_each_pair's_order": {"agree": 6, "disagree": 0}, "mean_difference": -6.92, "mean_absolute_difference_as_percent_of_the_mean_size": 6.3, "mean_absolute_difference_in_changes_between_members_as_percent_of_their_mean_size": 5.2}, "LDA against r²SCAN+rVV10": {"on_each_member's_sign": {"agree": 4, "disagree": 0}, "on_each_pair's_order": {"agree": 6, "disagree": 0}, "mean_difference": 0.5, "mean_absolute_difference_as_percent_of_the_mean_size": 0.5, "mean_absolute_difference_in_changes_between_members_as_percent_of_their_mean_size": 1.1}, "HSE06 against r²SCAN+rVV10": {"on_each_member's_sign": {"agree": 4, "disagree": 0}, "on_each_pair's_order": {"agree": 6, "disagree": 0}, "mean_difference": -10.0, "mean_absolute_difference_as_percent_of_the_mean_size": 9.2, "mean_absolute_difference_in_changes_between_members_as_percent_of_their_mean_size": 1.7}}}, {"quantity": "the polarisation that reverses by the layered hexagonal structure, in μC/cm²", "methods_and_checks": ["DFT, from structures that the learned potential PET-MAD proposed. Each semilocal functional has its own relaxations, and any other method is a single point on those of r²SCAN+rVV10. The nearest checks against measurements follow, for r²SCAN+rVV10. The polarisation, against the remanent one of AlScN, AlBN, AlYN, AlGdN, GaScN and ZnMgO films: 7% off on 15 values (mark 10%); the changes are 37% off; 6 of 6 go the right way. This met our marks."], "members": [{"member": "n = 0 (Ga48N48)", "r²SCAN+rVV10": 134.2, "r²SCAN": 133.5, "PBEsol": 133.7, "LDA": 136.6}, {"member": "n = 1 (Ga45Zn3N47)", "r²SCAN+rVV10": 130.8, "r²SCAN": 130.1, "PBEsol": 130.4, "LDA": 133.2}, {"member": "n = 2 (Ga42Zn6N46)", "r²SCAN+rVV10": 125.2, "r²SCAN": 124.5, "PBEsol": 124.9, "LDA": 127.6}, {"member": "n = 3 (Ga39Zn9N45)", "r²SCAN+rVV10": 119.6, "r²SCAN": 118.9, "PBEsol": 119.4, "LDA": 122.0}], "agreement": {"margin": 0.3, "all methods": {"on_each_member's_sign": {"agree": 4, "disagree": 0}, "on_each_pair's_order": {"agree": 6, "disagree": 0}}, "r²SCAN against r²SCAN+rVV10": {"on_each_member's_sign": {"agree": 4, "disagree": 0}, "on_each_pair's_order": {"agree": 6, "disagree": 0}, "mean_difference": -0.7, "mean_absolute_difference_as_percent_of_the_mean_size": 0.5, "mean_absolute_difference_in_changes_between_members_as_percent_of_their_mean_size": 0.0}, "PBEsol against r²SCAN+rVV10": {"on_each_member's_sign": {"agree": 4, "disagree": 0}, "on_each_pair's_order": {"agree": 6, "disagree": 0}, "mean_difference": -0.35, "mean_absolute_difference_as_percent_of_the_mean_size": 0.3, "mean_absolute_difference_in_changes_between_members_as_percent_of_their_mean_size": 2.0}, "LDA against r²SCAN+rVV10": {"on_each_member's_sign": {"agree": 4, "disagree": 0}, "on_each_pair's_order": {"agree": 6, "disagree": 0}, "mean_difference": 2.4, "mean_absolute_difference_as_percent_of_the_mean_size": 1.9, "mean_absolute_difference_in_changes_between_members_as_percent_of_their_mean_size": 0.0}}}]}